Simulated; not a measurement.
{"formula": "VSe2", "space_group": "P-3m1", "property": "the optical frequencies, with the atoms that move in each", "method": {"name": "lattice dynamics at Γ, starting from the crystal as relaxed in revPBE+D3", "program": "our DFT code", "run_in": "revPBE+D3", "as_run": ["Our DFT code calculated the vibrations at Γ by perturbation theory in revPBE+D3, for the relaxed crystal, in its magnetic order."], "in_general": "The harmonic frequencies at the zone centre of the primitive cell are calculated in the ground state's own method and magnetic order, for a metal or an insulator. They leave out the longitudinal shift, anharmonicity and the rest of the zone, so they can't show that a crystal is stable. Against 15 or more crystals' measurements, r²SCAN's and HSE06's highest frequency was typically 2 or 3% off, more if soft. Our DFT code gives the force constants, or VASP the forces on displaced atoms, from which our own scripts take them. The scripts impose the crystal's symmetry and the acoustic sum rule, and find the modes.", "caveats": ["The ground state's runs didn't search the filling of the open d or f shell, so a state of lower energy, perhaps with a gap, may have been missed."]}, "notes": ["Our DFT code calculated the vibrations at Γ by perturbation theory in revPBE+D3, for the relaxed crystal, in its magnetic order."], "structure": {"cell": {"a": 3.275, "c": 5.777}, "sites": [["V", "1a", 0, 0, 0], ["Se", "2d", "1/3", "2/3", 0.2719]], "relaxed_in": "revPBE+D3", "starting_structure": "a calculated one from the Materials Project"}, "values": {"lowest_optical_vibration_at_Γ_in_cm⁻¹": 155, "highest_vibration_at_Γ_without_the_longitudinal_shift_in_cm⁻¹": 359}, "notes_on_the_results": {"notes": ["Optical vibrations at Γ in cm⁻¹, each with the element that has the largest share of its kinetic energy: 155 (×2, 100% Se), 229 (×2, 76% V), 232 (100% Se), 359 (76% V).", "Each element's frequency in cm⁻¹, if one of its atoms moved in every primitive cell, all in step, with the other atoms held, as a root mean square over sites and directions: V 243 and Se 163. That leaves out the forces between an atom and its own copies, the nearest 3.3 Å away, so an atom that moved alone could be far faster. The root mean square of all the frequencies at Γ, with the three acoustic ones as zero, is 193 cm⁻¹."]}, "run_times": {"this_calculation": ["Our DFT code, revPBE+D3 DFPT Γ-point phonons with their ground state (6 atoms, 972 k-points, spin-polarised): 1.7 min on 16 vCPUs (AMD EPYC)."]}}